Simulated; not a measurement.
{"formula": "TiNbCAs", "space_group": "P-6m2", "property": "optical response and colour of a metal", "method": {"name": "r²SCAN", "program": "dft", "known_error": "In our tests on 21 metals, its reflectance near 633 nm missed the measured one by 4 percentage points in the median, but by 19 to 28 in copper, TiN and AuAl₂, and in an earlier test by 38 in VN."}, "notes": ["The spectrum is that of independent particles, without local fields or spin–orbit coupling. The free electrons' damping isn't calculated, but taken as 0.1 eV. The transitions between bands are smeared by 0.1 eV, and their lifetimes, which would smooth peaks and dips, are left out.", "A reflectance is a flat surface's at normal incidence, and the colour is that of its mirror reflection in daylight. They and ε are means over polarisations. The film is free-standing and has that mean ε, and the sunlight is AM1.5G. The sphere is far smaller than the wavelength, and a value for a range is a mean over photon energy.", "The lowest plasmon is taken as the first energy at which ε₁ rises through zero with an ε₂ under 2, or under 5 if that zero is sharp. The strongest peak of energy loss can lie far higher. Over 8 eV ε₁ often grazes zero, so the plasmon can be many eV wide, and another zero could have counted. Its energy hasn't been tested against measurement."], "values": {"unscreened_plasma_energy_of_free_electrons_eV": 2.34, "least_unscreened_plasma_energy_over_polarisations_eV": 2.19, "polarisation_of_plasmon_and_onset": "none, as they are those of the mean ε", "lowest_plasmon_eV": 21.12, "interband_onset_eV": null, "reflectance_percent": {"450 nm": 50, "550 nm": 47, "633 nm": 54, "650 nm": 54}, "permittivity_at_633_nm": {"ε1": 1.4, "ε2": 22}, "interband_ε2": {"0.5 eV": 56, "0.75 eV": 43, "1 eV": 39, "1.25 eV": 35, "1.5 eV": 31, "2 eV": 21, "3 eV": 14, "5 eV": 10}, "colour_CIELAB": {"L*": 76, "a*": 3, "b*": 0, "C*": 3}, "sunlight_absorbed_by_an_opaque_piece_percent": 45, "daylight_through_a_10_nm_film_percent": 24, "width_of_hyperbolic_range_eV": 0.0, "absorption_of_a_small_sphere_in_water_um2_per_um3": {"400 to 700 nm": 13, "700 to 1350 nm": 4.1}, "mean_interband_ε2_from_800_to_2500_nm": 39}, "structure": {"cell": {"a": 3.274, "c": 11.861}, "sites": [["Ti", "2g", 0, 0, 0.3493], ["Nb", "2h", "1/3", "2/3", 0.1565], ["C", "2i", "2/3", "1/3", 0.2575], ["As", "1a", 0, 0, 0], ["As", "1d", "1/3", "2/3", 0.5]], "relaxed_in": "r²SCAN", "starting_structure": "a calculated one from the Open Quantum Materials Database"}, "ground_state": {"method": "r²SCAN", "program": "dft", "energy_above_hull_meV_per_atom": 3, "magnetic_order": "none"}, "notes_on_the_results": {"notes": ["The free electrons' plasma energy is 2.34 eV (2.4 across c and 2.2 along c). The mean ε₁ first rises through zero at 0.27 eV, but with an ε₂ of 106 that is too damped to count as a plasmon. The lowest zero that is sharp, or has little loss, is the plasmon at 21.12 eV.", "The mean ε₂ of the transitions between bands is already over 1 at 0.3 eV, the lowest energy that is looked at, so no onset is given. A clear window, in which it stays under 1 just above the plasmon, is looked for only where the plasmon lies under 5 eV.", "At 633 nm, by axis, ε is 2.8 + 19i across c and −1.3 + 26i along c. Depending on the polarisation, it reflects 51% across c and 59% along c, a contrast of 8 points.", "The absorption of a small sphere of it in water has no strong, clear peak between 0.5 and 5 eV, but rises to 46 μm² per μm³ by 5 eV. The sphere's plasmon needs ε₁ near −3.5 and a small ε₂.", "From 3.85 eV to 5.64 eV, ε₁ is negative for one polarisation and positive for another, and that is the widest of several such stretches. But to count as hyperbolic it has to be larger in size than ε₂ in both, and no such range is 0.05 eV wide. Within that stretch it comes nearest at 4.76 eV, where ε is −1.4 + 11i across c and 1.3 + 10i along c."]}, "run_times": {"this_property": ["r²SCAN single point with independent-particle optics (8 atoms, 676 k-points, 100 bands, k·p interpolation between the k-points): 66 s on 4 vCPUs (AMD EPYC)."]}}